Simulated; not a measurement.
{"formula": "Y3Al5O12", "space_group": "Ia-3d", "property": "point defect", "of": {"defect": "O vacancy"}, "method": {"name": "HSE06 supercell at one k-point, with the atoms relaxed from where r²SCAN left them after a search in PBEsol, and corrected for its size, with r²SCAN's changes of energy in a larger supercell of 160 atoms", "program": "VASP 6.6.1, with our DFT code for the band gap and the permittivities, and pydefect 0.10.1 for the correction", "known_error": "Seven anion vacancies' levels were 0.5 eV from measured ones on average; those tests had no larger supercell and no relaxation in the hybrid."}, "notes": ["Charges from +2 to 0 were calculated, in a supercell of 80 atoms whose images lie 10.4 Å apart. There, at one mean-value k-point, away from Γ, VASP relaxed eight defect structures with PBEsol, and then, with r²SCAN, the best at each charge that the defect held. A relaxation stops, often at its first step in the second functional, once it is predicted to gain under 4 meV more in the first or 8 meV in the second, and that gain is counted. One that runs out of steps may have up to 50 meV left. The size correction (after Kumagai and Oba) uses a static permittivity of 11.1.", "Only the nearest neighbours are listed, so longer bonds may be left out.", "The remaining notes are on the crystal's structure and ground state.", "The gap in r²SCAN is typically 20 to 30% too narrow, by our tests."], "caution": "Some of these results are doubtful; see the notes after them.", "structure": {"cell": {"a": 12.01}, "sites": [["Y", "24c", 0.125, 0, 0.25], ["Al", "16a", 0, 0, 0], ["Al", "24d", 0.375, 0, 0.25], ["O", "96h", 0.0307, 0.0504, 0.6489]], "relaxed_in": "r²SCAN", "starting_structure": "a measured one from the Crystallography Open Database"}, "values": {"host_band_gap_eV": 6.31, "stable_charges": [2, 1, 0], "further_charges_may_be_stable": true, "transition_levels": [{"charges": "+2/+1", "above_valence_band_eV": 3.65, "below_conduction_band_eV": 2.66}, {"charges": "+1/0", "above_valence_band_eV": 3.92, "below_conduction_band_eV": 2.39}], "capture_of_a_carrier": {"charge_before": 1, "captures": "hole", "zero_phonon_line_eV": 3.65, "relaxation_energy_eV": 1.84, "mean_phonon_energy_meV": 52, "huang_rhys_factor": 35.6, "classical_barrier_to_nonradiative_capture_eV": 0.45, "emission_peak_if_radiative_eV": 1.81, "emission_width_at_300_K_eV": 0.83}}, "ground_state": {"method": "r²SCAN", "program": "our DFT code", "energy_above_hull_meV_per_atom": 0, "magnetic_order": "none"}, "notes_on_the_results": {"notes": ["VASP then relaxed the perfect cell and three of the defect's structures in HSE06, on the same lattice. The perfect cell's atoms moved by up to 0.01 Å, which gained 0.02 eV, and the defect's structures were given the same moves beforehand. The valence-band top is the perfect cell's highest level, moved by r²SCAN's step from its k-point to the true top. The gap of 6.31 eV is HSE06's by our DFT code on r²SCAN's structure, plus the 0.05 eV by which relaxing widened it at the cell's k-point.", "With r²SCAN, VASP also relaxed the states that are stable or nearly so in a larger supercell, of 160 atoms whose images lie 12.0 Å apart, and corrected them likewise. That changed their energies by −0.12 eV at +2, −0.01 eV at +1 and 0.00 eV at 0. HSE06 wasn't run in that cell, and its energies at those charges are given the same changes. A still larger cell might move a level by up to as much again, either way.", "As the Fermi level rises through the gap, the defect's charge goes from +2 to +1, then 0. (+2/+1) lies 3.65 eV above the valence-band top and 2.66 eV below the conduction-band bottom. (+1/0) lies 3.92 eV above the valence-band top and 2.39 eV below the conduction-band bottom. No negative state was found to be stable in the gap.", "Counting from the valence-band top, the study from r²SCAN's energies, in HSE06's gap of 6.26 eV on r²SCAN's structure, has (+2/+1) at 3.55 eV; (+1/0) at 3.99 eV.", "At a charge of +2, one Al atom nearby moves 1.0 Å away from the site, and then has 4 O at 1.71 to 2.00 Å. At a charge of +1, with one unpaired electron and 54% of the atoms' spin on one Al, one Y and one O, its 2 nearest Al (at first 1.77 to 1.93 Å away) move about 0.15 Å outwards. At a charge of 0, its 2 nearest Al (at first 1.77 to 1.93 Å away) move by up to 0.2 Å inwards.", "The defect's own relaxation in HSE06 gained 0.01 eV at +2, 0.01 eV at +1 and 0.01 eV at 0.", "At a charge of +1 the defect can capture a hole from the valence-band top, which frees 3.65 eV. The atoms then move, by 5.5 amu^½ Å in mass-weighted distance, and give 1.84 eV to phonons, so the emission peaks at 1.81 eV. Of that relaxation, 0.48 eV is the correction for the cell's size, mostly for the ions' polarisation beyond it. The motion and its forces are only those within the cell. By the forces that set off that motion, the phonons' mean energy is 52 meV, and so the Huang–Rhys factor is 36. That makes the band 0.73 eV wide at half its height in the cold, and 0.83 eV at 300 K. The two states' parabolas cross 0.45 eV up, which is the classical barrier to capture without light. Any error in HSE06's gap passes into these energies. Stiff modes rule the phonons' mean energy, so the Huang–Rhys factor is a lower bound. In our one test, HSE06 put the emission of C in GaN 0.6 eV too low.", "No run was made at a negative charge, since the search stops where PBEsol shows no level of the defect's own for more electrons, so such a state isn't ruled out.", "HSE06 often makes so wide a gap too narrow, by a few tenths of an eV or, in the widest, by over 2 eV, so levels may lie further from one edge or both than is given, and one just inside the true gap may be missed."]}, "run_times": {"this_property": ["Our DFT code, r²SCAN single point (80 atoms, 3×3×3 k-mesh): 9 s on 16 vCPUs (AMD EPYC).", "Our DFT code, HSE06 single point with band energies (80 atoms, 2×2×2 k-mesh, bands at 1 k-point): 2.5 min on 32 vCPUs (AMD EPYC).", "Our DFT code, r²SCAN single point with band energies (80 atoms, 3×3×3 k-mesh, bands at 4 k-points): 14 s on 16 vCPUs (AMD EPYC).", "Our DFT code, r²SCAN DFPT Γ-point phonons, permittivity and Born charges with their ground state (80 atoms, 3×3×3 k-mesh, further k-points of its own for the field's response): 4.8 min on 16 vCPUs (AMD EPYC).", "pydefect, finite-size charge corrections, 12 runs: 2 s each on 4 vCPUs (Intel Xeon), summing to 24 s.", "Its runs, timed or not, include those on the perfect crystal, and the semilocal search for the defect's structures."]}}